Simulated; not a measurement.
{"material": "amorphous ZrO₂", "defect": "Al in place of Zr", "method": "These results are calculated by density functional theory, in the hybrid HSE06 unless a key names another functional. The film is modelled by 6 periodic cells, with no surface, which were chosen from 12 for a low energy and a wide gap. First the learned potential PET-MAD-S 1.6 quenched them from the melt at about 70 K/ps, with springs to keep hot anions from pairing. r²SCAN then aged each by keeping whichever of over 100 local disturbances lowered it, and r²SCAN+rVV10 relaxed it to zero stress. Plain r²SCAN then relaxed its atoms once more. Each site is a random Zr atom of a cell. The film only relaxes about the defect, and isn't melted or annealed with it, so an impurity that was there during growth may be bonded otherwise. Our plane-wave PAW DFT code relaxed each charge at fixed volume and spin, first in r²SCAN (500 eV) from distorted starts and from the neighbouring charges' structures, and then in HSE06 (450 eV) from the best of those, at Γ. Spin–orbit coupling and zero-point motion are left out. Charged cells have Kumagai and Oba's correction, and vertical levels that of Gake et al., both in our own code, with the film's dielectric constants from perturbation theory in r²SCAN, at Γ in one to three of its cells.", "known_error": "In our tests, mostly on vacancies, H and main-group guests in oxides and nitrides, a site's thermodynamic level in HSE06 moved by 0.05 eV in VASP at the same structures (root mean square), by 0.2 in a cell four times as large, and by 0.2 with 60% more starts, which moved a mean of six sites by 0.1. Most hardly moved, and a few by 1 eV or more. Those starts moved HSE06's vertical levels by 0.4 eV, and formation energies in both HSE06 and r²SCAN by 0.2, apart from two sites in Si₃N₄. Where we compared them, HSE06's gaps of such cells lay from about 1.5 eV under measured ones (SiO₂ and AlN) to about 1 over (Nb₂O₅), so whether a level near an edge is in a real film's gap isn't settled.", "check_against_measurements": "In HSE06, eleven vertical levels in amorphous oxides were 0.9 eV from measured absorption, photoemission and detrapping energies (root mean square), which misses our bar of 0.6, though an absorption also has the attraction that these leave out. The error in a change was 1.2 eV, against 2.1 for predicting none. HSE06's thermodynamic levels in two silicate glasses failed against redox potentials in melts: under 80% of pairs were in order, and changes were worse than predicting none. A melt compensates each charge and these cells don't, and the errors follow the defect's charge, by about 1 eV for each unit.", "definitions": "A level is the Fermi level at which two relaxed charges are equal in energy, whatever barrier lies between them. A vertical level keeps the atoms of its first charge, and has no attraction between electron and hole. Each method's edges are its own highest filled and lowest empty levels of the same cell with nothing added. They can be tail states, and they and the film's own traps can lie on the miscoordinated atoms that a fast quench leaves. U is the level at which a charge gains an electron less that at which it loses one. It is given only at sites where every carrier is on or beside the defect, and the spin on the Al changes in both steps with no bond between anions made or broken, so its mean needn't be the difference of the mean levels. A carrier counts as spread if under about half of it lies in a sphere of 15 atoms' volume. So small a cell can't hold a shallow, hydrogen-like state. A state with no unpaired electron is spin-restricted. Each method has its own state of each charge, which is the lowest that it found, except that one with a spread carrier has to be 0.7 eV lower to count, and one with a carrier trapped elsewhere 0.5 eV. Charges that weren't tried can be lower, as the film itself can trap further carriers. A bond is any contact within 0.45 Å of the covalent radii's sum that no third atom bridges at over 80°. Formation energies have the Fermi level at the method's own valence edge, and exchange atoms with fcc Al and ω-Zr. They leave out what the glass itself gained, where undoing the defect shows a gain. If the Al held all the change, its formal valence would be the charge plus 4. An atom's spin or share is that in its Voronoi cell.", "charges_tried": ["0", "−1"], "site": "1 of 6", "place_angstrom": [3.96, 6.89, 4.46], "bonds_of_the_Zr_that_was_there_in_r2scan": "O at 2.02, O at 2.02, O at 2.11, O at 2.14, O at 2.24, O at 2.25, O at 2.51 Å", "the_host_cells_atoms_by_number_of_bonds_in_r2scan": {"O": {"2": 1, "3": 48, "4": 23}, "Zr": {"5": 1, "6": 12, "7": 23}}, "structure_before_relaxing_made_from_the_r2scan_host": {"lattice_angstrom": [[10.781, -0.243, 0.271], [-0.239, 11.402, 0.036], [0.272, 0.034, 10.858]], "positions_angstrom": {"O1": [11.08, 0.84, 10.55], "O2": [0.97, 1.37, 7.25], "O3": [10.12, 6.13, 8.56], "O4": [5.57, 4.63, 1.1], "O5": [1.54, 9.35, 1.35], "O6": [9.0, 8.12, 9.72], "O7": [5.75, 11.24, 7.45], "O8": [2.54, 5.81, 5.42], "O9": [9.94, 6.13, 0.72], "O10": [10.01, 3.56, 1.99], "O11": [0.52, 10.02, 9.43], "O12": [8.1, 4.27, 5.64], "O13": [11.04, 8.69, 3.85], "O14": [5.45, 4.95, 3.89], "O15": [10.36, 9.97, 7.36], "O16": [4.99, 7.62, 0.93], "O17": [-0.52, 7.84, 6.15], "O18": [5.62, 1.86, 1.36], "O19": [8.41, 4.07, 10.84], "O20": [6.07, 11.73, 3.92], "O21": [2.15, 5.17, 8.2], "O22": [10.06, 2.67, 4.63], "O23": [7.68, 6.67, 6.72], "O24": [0.89, 3.88, 10.21], "O25": [4.41, 1.62, 6.08], "O26": [2.54, 5.73, 0.32], "O27": [3.29, 10.88, 4.7], "O28": [9.12, -0.2, 4.6], "O29": [1.23, 0.35, 2.14], "O30": [2.76, -0.11, 10.47], "O31": [3.28, 3.02, 0.6], "O32": [5.83, 7.79, 3.59], "O33": [5.27, 1.02, 9.83], "O34": [-0.43, 5.56, 4.37], "O35": [0.93, 6.89, 2.11], "O36": [8.14, 5.87, 2.97], "O37": [4.39, 6.22, 8.71], "O38": [1.71, 8.08, 8.19], "O39": [9.53, 9.22, 1.45], "O40": [6.79, 6.54, 9.44], "O41": [3.18, 8.34, 5.77], "O42": [7.19, 1.91, 5.92], "O43": [7.02, 2.24, 8.62], "O44": [8.09, 4.61, 8.17], "O45": [1.83, 4.36, 2.76], "O46": [7.95, 9.43, 6.35], "O47": [5.34, 3.95, 9.29], "O48": [3.11, 2.7, 8.68], "O49": [8.62, 0.52, 7.54], "O50": [9.14, 12.41, 2.06], "O51": [3.34, 8.42, 10.37], "O52": [5.46, 3.86, 6.73], "O53": [7.6, 7.27, 0.99], "O54": [1.35, 13.51, 4.16], "O55": [4.26, 8.84, 8.1], "O56": [7.71, 1.47, 0.09], "O57": [8.6, 8.17, 4.15], "O58": [2.2, 3.26, 6.22], "O59": [4.01, -0.4, 2.04], "O60": [6.9, -1.09, 1.78], "O61": [2.76, 11.06, 7.49], "O62": [4.19, 2.66, 3.62], "O63": [8.66, 10.75, 9.94], "O64": [9.89, 2.33, 8.91], "O65": [3.8, 6.16, 2.57], "O66": [6.35, 9.64, 9.93], "O67": [5.17, 6.74, 6.21], "O68": [7.3, 2.79, 3.3], "O69": [0.91, -0.24, 4.74], "O70": [3.38, 8.62, 3.16], "O71": [10.54, 3.9, 6.92], "O72": [5.75, 9.67, 5.21], "Zr73": [6.19, 6.28, 2.16], "Zr74": [4.95, 2.17, 7.93], "Zr75": [7.76, 9.18, 0.33], "Zr76": [7.16, 0.15, 9.12], "Zr77": [3.02, 6.83, 7.28], "Zr78": [8.75, 6.02, 10.06], "Zr79": [9.77, 7.43, 2.54], "Zr80": [0.27, 10.77, 0.55], "Zr81": [10.62, 0.96, 3.77], "Zr82": [2.57, 9.82, 9.11], "Zr83": [2.13, -1.22, 3.24], "Zr84": [5.73, 3.05, 4.8], "Zr85": [5.13, 9.99, 3.16], "Zr86": [10.4, 0.12, 8.64], "Zr87": [6.22, 5.5, 7.68], "Zr88": [3.86, 4.08, 2.33], "Zr89": [1.07, 3.33, 8.03], "Zr90": [9.64, 2.4, 0.26], "Zr91": [5.27, 7.92, 9.79], "Zr92": [7.38, -0.11, 5.74], "Zr93": [7.01, 7.96, 5.35], "Zr94": [8.51, 2.8, 7.26], "Zr95": [2.76, 7.63, 1.37], "Zr96": [10.51, 8.19, 8.39], "Zr97": [3.4, 4.5, 9.7], "Zr98": [1.14, 4.1, 4.72], "Zr99": [0.68, 5.1, 1.08], "Zr100": [4.07, 1.07, 11.47], "Zr101": [4.12, 10.05, 6.43], "Zr102": [8.82, 4.11, 3.72], "Zr103": [6.63, 3.13, 10.69], "Zr104": [2.4, 1.22, 5.74], "Zr105": [7.3, 1.0, 2.21], "Zr106": [9.49, 5.68, 6.56], "Zr107": [9.9, 9.42, 5.4], "Al108": [3.96, 6.89, 4.46]}}, "gap_in_hse06_ev": 5.28, "gap_in_r2scan_ev": 4.11, "levels": [{"charges": "0/−1", "above_valence_edge_in_hse06_ev": 1.3, "below_conduction_edge_in_hse06_ev": 3.98, "above_valence_edge_in_r2scan_ev": 0.63, "notes_on_hse06": ["Here the spin changes on the atoms beside the Al, and hardly on the Al itself."]}], "vertical_levels": [{"from_charge": "0", "to_charge": "−1", "above_valence_edge_in_hse06_ev": 3.18, "below_conduction_edge_in_hse06_ev": 2.1}], "states_in_hse06": [{"charge": "0", "unpaired_electrons": 1, "carriers": "on or beside the defect", "lowest_of_the_charges_tried_at_fermi_levels": "below 1.30 eV", "formation_energy_in_r2scan_ev": 3.72, "bonds_of_the_added_Al": "O at 1.82, O at 1.85, O at 1.88, O at 1.89, O at 1.91 Å", "atoms_with_most_spin": [{"atom": "O67", "spin": 0.52, "from_the_added_atom_angstrom": 1.9, "bonds": "Al at 1.89, Zr at 2.42, Zr at 2.43, Zr at 2.84 Å"}, {"atom": "O41", "spin": 0.49, "from_the_added_atom_angstrom": 1.9, "bonds": "Al at 1.88, Zr at 2.14, Zr at 2.24 Å"}], "other_minima": [{"uncorrected_energy_over_this_in_hse06_ev": -0.26, "unpaired_electrons": 1, "carriers": "some trapped elsewhere in the film"}, {"uncorrected_energy_over_this_in_hse06_ev": 0.52, "unpaired_electrons": 1}], "unpaired_electrons_tried_in_either_method": [1], "starts": {"HSE06": 4, "r²SCAN": 15}, "largest_force_ev_per_angstrom": 0.034, "relaxed_positions_of_atoms_that_moved_over_0.15_angstrom": {"O5": [1.38, 9.24, 1.42], "O7": [5.91, 11.11, 7.43], "O8": [2.43, 5.95, 5.31], "O9": [10.31, 6.38, 0.25], "O10": [10.11, 3.42, 1.93], "O13": [11.24, 8.67, 4.06], "O14": [6.93, 5.28, 3.71], "O17": [-0.67, 7.85, 6.19], "O19": [8.39, 4.2, 10.91], "O22": [10.19, 2.76, 4.51], "O23": [7.45, 6.57, 6.53], "O25": [4.24, 1.2, 6.45], "O26": [2.64, 5.58, 0.53], "O32": [6.04, 8.08, 3.3], "O34": [-0.37, 5.54, 4.61], "O35": [1.16, 6.85, 2.18], "O36": [9.53, 5.81, 2.52], "O37": [4.39, 6.27, 8.54], "O46": [7.95, 9.4, 6.17], "O50": [9.24, 12.29, 2.0], "O55": [4.29, 9.04, 8.15], "O56": [7.75, 1.61, 0.16], "O57": [8.75, 8.11, 4.06], "O61": [2.44, 10.76, 7.34], "O62": [4.55, 3.38, 3.81], "O65": [4.04, 6.15, 2.91], "O67": [4.9, 6.9, 5.73], "O68": [7.57, 2.73, 3.26], "Zr77": [2.94, 6.75, 7.14], "Zr79": [10.21, 7.7, 2.56], "Zr84": [6.28, 3.47, 4.75], "Zr88": [3.67, 4.16, 2.25], "Zr93": [7.0, 7.96, 5.12], "Zr99": [0.51, 5.23, 1.07], "Zr101": [4.19, 10.29, 6.49], "Zr102": [9.01, 4.27, 3.64], "Al108": [3.57, 7.09, 4.4]}}, {"charge": "−1", "unpaired_electrons": 0, "lowest_of_the_charges_tried_at_fermi_levels": "above 1.30 eV", "formation_energy_in_r2scan_ev": 4.35, "correction_included_in_hse06_ev": 0.25, "bonds_of_the_added_Al": "O at 1.85, O at 1.85, O at 1.86, O at 1.96, O at 2.01 Å", "unpaired_electrons_tried_in_either_method": [0], "starts": {"HSE06": 1, "r²SCAN": 10}, "largest_force_ev_per_angstrom": 0.032, "relaxed_positions_of_atoms_that_moved_over_0.15_angstrom": {"O5": [1.39, 9.25, 1.45], "O7": [5.89, 11.02, 7.41], "O9": [10.29, 6.34, 0.21], "O10": [10.11, 3.45, 1.92], "O13": [11.25, 8.68, 4.07], "O14": [6.98, 5.23, 3.68], "O16": [4.93, 7.49, 0.84], "O19": [8.39, 4.22, 10.89], "O20": [6.21, 11.67, 3.88], "O22": [10.22, 2.77, 4.5], "O23": [7.63, 6.63, 6.56], "O25": [4.27, 1.28, 6.44], "O26": [2.66, 5.59, 0.54], "O32": [6.08, 8.05, 3.29], "O33": [5.2, 0.92, 9.71], "O34": [-0.32, 5.54, 4.59], "O35": [1.17, 6.85, 2.17], "O36": [9.53, 5.83, 2.52], "O46": [7.95, 9.38, 6.17], "O50": [9.29, 12.27, 2.02], "O54": [1.51, 13.5, 4.19], "O56": [7.8, 1.64, 0.19], "O57": [8.77, 8.09, 4.08], "O61": [2.51, 10.81, 7.41], "O62": [4.58, 3.36, 3.8], "O65": [4.1, 6.15, 2.97], "O67": [5.15, 6.74, 5.83], "O68": [7.61, 2.7, 3.26], "Zr79": [10.22, 7.72, 2.59], "Zr84": [6.31, 3.44, 4.74], "Zr88": [3.68, 4.17, 2.26], "Zr93": [6.99, 7.92, 5.14], "Zr99": [0.5, 5.26, 1.04], "Zr102": [9.04, 4.27, 3.64], "Al108": [3.73, 7.09, 4.52]}}]}